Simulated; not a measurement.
{"formula": "PbSO4", "space_group": "Pnma", "property": "lattice thermal conductivity", "of": {"temperature_K": 300}, "method": {"name": "harmonic phonons by finite displacements in r²SCAN", "program": "Our DFT code for the forces and phonopy 4.13 for the interpolation, with our own scripts for the force constants and sums", "known_error": "In our tests of r²SCAN, 11 of 136 crystals with a measured structure had an imaginary mode, and in 7 crystals whose lowest mode was at 20i to 73i cm⁻¹, VASP's lay within 9 cm⁻¹ of it."}, "notes": ["The vibrations are calculated without spin–orbit coupling, which can shift them with such heavy atoms.", "The remaining notes are on the crystal's structure and ground state.", "The gap in r²SCAN is typically 20 to 30% too narrow, by our tests.", "With spin–orbit coupling a gap in r²SCAN is usually too narrow, so it needn't be nearer the real one than the gap without."], "caution": "Some of these results are doubtful; see the notes after them.", "structure": {"cell": {"a": 8.456, "b": 5.417, "c": 6.983}, "sites": [["Pb", "4c", 0.1914, 0.25, 0.1696], ["S", "4c", 0.065, 0.25, 0.6822], ["O", "4c", 0.1957, 0.25, 0.5408], ["O", "4c", 0.4087, 0.25, 0.9081], ["O", "8d", 0.0815, 0.0264, 0.806]], "relaxed_in": "r²SCAN", "starting_structure": "a measured one from the Crystallography Open Database"}, "values": {"conductivity_W_per_m_K": null}, "ground_state": {"method": "r²SCAN", "program": "our DFT code", "energy_above_hull_meV_per_atom": 0, "magnetic_order": "none"}, "notes_on_the_results": {"notes": ["No conductivity was calculated, since the Boltzmann equation needs every phonon to be real.", "There are imaginary modes at 1 of the 8 wavevectors that were calculated. The lowest calculated mode is 21i cm⁻¹ at Γ. It has 79% of its kinetic energy on Pb and 21% on O, and moves the atoms mostly along b. O moves furthest. So the crystal would probably distort at 0 K, unless zero-point motion prevents it. Heat can make such a structure stable, which harmonic phonons can't show."]}, "run_times": {"this_property": ["Our DFT code, r²SCAN single point (24 atoms, 64 k-points): 29 s on 4 vCPUs (Intel Xeon).", "Our DFT code, r²SCAN single point, 93 runs: from 6 s (24 atoms, 64 k-points) to 60 s (48 atoms, 32 k-points) on 16 vCPUs, summing to 34 min.", "Our DFT code, r²SCAN DFPT permittivity and Born charges with their ground state (24 atoms, 36 k-points, further k-points of its own for the field's response): 16 s on 16 vCPUs (Intel Xeon).", "phonopy, phonon spectrum and thermal properties from given force constants (24 atoms): 6 s on 4 vCPUs (AMD EPYC).", "phonopy, phonon density of states from given force constants (24 atoms): 3 s on 4 vCPUs (AMD EPYC).", "Together these used 9.3 vCPU-hours."]}}